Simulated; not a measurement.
{"formula": "Hf4Pd15In", "space_group": "P4/mmm", "property": "relaxed structure and formation energy", "method": {"name": "r²SCAN", "program": "dft", "known_error": "On alloys and other crystals with few anions or none in our tests, it missed measured formation enthalpies by 0.05 eV per atom and volumes by 1.5% on average. Its competing phases and elements may have used any of our builds. Put on one zero, their energies agreed within 0.13 meV per atom in nine of ten, but about one magnetic run in fifty ended in another state."}, "notes": ["A learned potential took the relaxation's first steps, and DFT finished it. No distortion of lower symmetry was looked for, except any that an order of spins or orbitals brings, so the crystal may be unstable against one.", "The values with spin–orbit coupling rest on a further run, with no atom moved. All the others leave it out.", "The hull is built from a list of measured and predicted phases of these elements, in the same method. Most of those were relaxed by a learned potential and then loosely by DFT, which in a few left the potential's cell as it was.", "In our tests the cohesive energies of 22 transition metals missed by 0.4 eV per atom on average, and a compound carries its elements' errors in proportion.", "The states at the Fermi level are averaged over about 0.1 eV.", "A label such as Hf1 counts that element's sites, in the structure's order.", "The formation energy is relative to hcp Hf, fcc Pd (ferromagnetic in r²SCAN, unlike the real metal; the moments lower that metal by about 10 meV per Pd atom) and tetragonal In.", "Our list of phases has no other structure of this formula, so none was compared."], "structure": {"cell": {"a": 3.982, "c": 19.944}, "sites": [["Hf", "2g", 0, 0, 0.1976], ["Hf", "2g", 0, 0, 0.3994], ["Pd", "1c", 0.5, 0.5, 0], ["Pd", "2e", 0, 0.5, 0.5], ["Pd", "2h", 0.5, 0.5, 0.2022], ["Pd", "2h", 0.5, 0.5, 0.401], ["Pd", "4i", 0, 0.5, 0.1031], ["Pd", "4i", 0, 0.5, 0.3015], ["In", "1a", 0, 0, 0]], "relaxed_in": "r²SCAN", "before_relaxation": {"source": "a guess, made by putting other elements into another crystal's structure, and relaxing or resizing it with learned potentials", "space_group": "P4/mmm", "cell": {"a": 3.983, "c": 19.946}, "sites": [["Hf", "2g", 0, 0, 0.1995], ["Hf", "2g", 0, 0, 0.4001], ["Pd", "1c", 0.5, 0.5, 0], ["Pd", "2e", 0, 0.5, 0.5], ["Pd", "2h", 0.5, 0.5, 0.2029], ["Pd", "2h", 0.5, 0.5, 0.4013], ["Pd", "4i", 0, 0.5, 0.1037], ["Pd", "4i", 0, 0.5, 0.3021], ["In", "1a", 0, 0, 0]]}}, "values": {"formation_energy_eV_per_atom": -0.826, "energy_above_hull_meV_per_atom": 0, "cohesive_energy_eV_per_atom": 5.29, "band_gap_eV": 0.0, "states_at_fermi_level_per_eV_per_atom": 0.09, "unenhanced_sommerfeld_coefficient_mJ_per_K2_per_mol_of_atoms": 0.22, "density_g_per_cm3": 12.73, "volume_Å3_per_atom": 15.81, "magnetic_order": "none", "formation_energy_with_spin_orbit_eV_per_atom": -0.825, "band_gap_with_spin_orbit_eV": 0.0, "states_at_fermi_level_with_spin_orbit_per_eV_per_atom": 0.09, "dimensions_of_bonding": 3, "is_polar": false, "nearest_neighbours_Å": {"Hf–Pd": 2.74, "Pd–In": 2.82}, "neighbours": {"Hf1 and Hf2": "12 Pd at 2.74 to 2.87 Å [cuboctahedron]", "Pd1": "4 In at 2.82 Å and 8 Pd at 2.86 Å [cuboctahedron]", "Pd2, Pd3, Pd4 and Pd6": "8 Pd at 2.80 to 2.82 Å and 4 Hf at 2.79 to 2.87 Å [cuboctahedron]", "Pd5": "2 Hf at 2.74 Å, 8 Pd (2 at 2.81, 4 at 2.82 and 2 at 2.86 Å) and 2 In at 2.86 Å [cuboctahedron]", "In": "12 Pd (4 at 2.82 and 8 at 2.86 Å) [cuboctahedron]"}, "shortest_distances_of_other_pairs_Å": {"Hf–In": 3.94, "Hf–Hf": 3.98, "In–In": 3.98}, "lowest_mixture_of_other_formulas": [{"formula": "Hf3Pd12In", "space_group": "P4/mmm", "share_of_atoms": 0.8, "formation_energy_eV_per_atom": -0.809, "structure_is_by_analogy": true}, {"formula": "HfPd3", "space_group": "P6_3/mmc", "share_of_atoms": 0.2, "formation_energy_eV_per_atom": -0.881, "structure_is_from": "the Materials Project"}], "energy_above_that_mixture_meV_per_atom": -2}, "notes_on_the_results": {"notes": ["The relaxed crystal is itself among the listed phases, one built by analogy with a form of Th₄Pd₁₅In.", "No lower state came from starting with parallel spins."]}, "run_times": {"relaxation_and_ground_state": ["The learned potential PET-MAD, first guess at the structure, which DFT may not use (20 atoms): 24 s on 4 vCPUs (Intel Xeon).", "r²SCAN single point, 4 runs (20 atoms): from 16 s (98 k-points, light settings) to 39 s (98 k-points, spin-polarised, light settings) on 4 vCPUs (Intel Xeon), summing to 1.9 min.", "r²SCAN single point (20 atoms, 676 k-points): 23 s on 16 vCPUs (Intel Xeon).", "r²SCAN relaxation, 2 runs (20 atoms): 14 s (128 k-points, 6 steps) and 24 s (676 k-points, 4 steps) on 16 vCPUs.", "r²SCAN single point with band energies (20 atoms, 144 k-points, bands at 96 k-points): 48 s on 16 vCPUs (Intel Xeon).", "r²SCAN single point with density of states (20 atoms, 50 k-points, 400-point k-mesh for the density of states): 12 s on 16 vCPUs (Intel Xeon).", "r²SCAN+SOC single point with density of states (20 atoms, 50 k-points, 400-point k-mesh for the density of states): 48 s on 16 vCPUs (Intel Xeon).", "Together these used 54 vCPU-minutes."]}}